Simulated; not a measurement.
{"formula": "CuAu9In2", "space_group": "P4/mmm", "property": "Bader charges", "method": {"name": "r²SCAN, with Bader's analysis of the density", "program": "our DFT code", "known_error": "In our tests on over 100 crystals, our DFT code's and VASP's mean charges of an element differed by 0.01 e in the median, and by about 0.3 e at most, in perchlorates, where our DFT code's match a calculation with all the electrons."}, "notes": ["Sites are numbered by element in the order of the structure's list, and are given only where an element's atoms differ by 0.05 e or more.", "A Bader charge is not an oxidation state: in a salt it's usually smaller, and in an alloy it also counts how the atoms share the space.", "Our own script averages the atoms' charges, and gives any maximum of the density on a bond between two like atoms of a non-metal or metalloid to those atoms.", "Electrons between the atoms, as in an electride, count as an atom's unless the density has a maximum there.", "The values leave out spin–orbit coupling."], "structure": {"cell": {"a": 4.158, "c": 12.251}, "sites": [["Cu", "1a", 0, 0, 0], ["Au", "1c", 0.5, 0.5, 0], ["Au", "2e", 0, 0.5, 0.5], ["Au", "2h", 0.5, 0.5, 0.3271], ["Au", "4i", 0, 0.5, 0.1553], ["In", "2g", 0, 0, 0.3263]], "relaxed_in": "r²SCAN", "starting_structure": "a calculated one from the Alexandria database"}, "values": {"mean_charges_e": {"Cu": 0.41, "Au": -0.25, "In": 0.92}, "charges_of_unlike_sites_e": {"Au1": -0.12, "Au2": -0.3, "Au3": -0.32, "Au4": -0.23}, "mean_basin_volumes_Å3": {"Cu": 11.7, "Au": 18.8, "In": 15.3}}, "ground_state": {"method": "r²SCAN", "program": "our DFT code", "energy_above_hull_meV_per_atom": 25, "magnetic_order": "none"}, "run_times": {"this_property": ["Our DFT code, r²SCAN single point with Bader charges (12 atoms, 432 k-points): 38 s on 4 vCPUs (AMD EPYC)."]}}